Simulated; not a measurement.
{"film": "amorphous Ta₂O₅", "guest": "In", "method": "Plane-wave PAW DFT in our DFT code, at Γ, in fixed periodic cells with one added atom of the guest. Many starts were proposed by a learned potential, and r²SCAN found every structure here, with a cutoff of 330 eV, coarse grids and a held total spin. Energies are single points at those structures, with a free spin and the program's search for lower electronic states, in r²SCAN, r²SCAN+rVV10 and PBEsol at 570 eV, and in HSE06 and DD-PBE0 at 510 eV. (The cutoffs are smooth, and the program's warnings quote their upper ends, 10% higher.) Another method may prefer another site, spin or path than r²SCAN's. DD-PBE0 is PBE0 with 1/ε∞ of exact exchange, here 0.23. A full shell with a wide gap was tested for a magnetic state only in r²SCAN. There is no spin–orbit coupling, and no thermal or zero-point term. A cell's highest filled and lowest empty Kohn–Sham levels are given where they lie at the guest, shifted for its images, which can put them outside the gap.", "cells": "The film is modelled by 6 periodic cells, with no surface, which were chosen from 8 for a low energy and a wide gap. First the learned potential PET-MAD-S 1.6 quenched them from the melt at a median rate of about 70 K/ps, with springs to keep hot anions from pairing. r²SCAN, in an earlier build of our DFT code, then aged each by keeping whichever of over 100 local disturbances lowered it, and r²SCAN+rVV10 relaxed it to zero stress. This record uses 3 of them.", "check_against_measurements": "We found no measured energy of solution or charge level to check these against. Ten ions' bonds in silica, two silicate glasses and As₂Se₃ were a mean of 3.7% from those in X-ray absorption, and mostly too long, which missed our mark of 3%. The measured ions have compensating charges nearby, which these lack, and six are in a glass of another composition.", "known_errors": "Cells scatter by a median 0.14 eV, and in 10 trials another seed's first search moved the stablest energy by a mean of 0.15 eV (each about 6% of a typical one), and at worst by 0.65 eV. In cells four times as large, 9 energies at charge +1 moved by a mean of 0.02 eV (about 1%), 16 at +2 by 0.10 eV (2%), and 10 at higher charges by 0.25 eV (5%), and at worst by 0.53 eV. About a tenth of charged sites have a potential that is centred away from the guest, and can be further off. VASP's r²SCAN, at the same structures, differed from 21 energies of solution by a mean of 0.04 eV (1.5%). A search twice as hard found a site over 0.1 eV lower for 16 of 81 charges, and ended that much higher for 3. Real films have rarer and deeper sites, and other defects, than a few small cells do, and their density may differ.", "film_alone": {"atoms_in_a_cell": {"O": 75, "Ta": 30}, "density_g_per_cm3": 7.82, "r²SCAN_permittivity_at_Γ_as_a_median_of_three_cells": {"static": 22.33, "optical": 4.35}, "gap_at_Γ_eV": {"r²SCAN": 3.74, "r²SCAN+rVV10": 3.73, "PBEsol": 3.27, "HSE06": 4.81, "DD-PBE0": 5.39}}, "definitions": "An energy of solution is that of moving one atom from its own crystal (tetragonal In, relaxed in each semilocal method on a dense mesh), or from the vacuum, to the lowest site found in a cell. Any electrons go to or from the middle of that method's gap. A real contact sets another Fermi level, and each eV higher adds the charge × 1 eV, so a negative energy needn't mean that the metal dissolves. A charge is the whole cell's, and needn't be the guest's oxidation state. Its images are corrected by Kumagai and Oba's scheme. Charges from 0 to +3 were tried. A learned potential relaxed over 100 starts in a cell, in its voids and its bonds, and at each charge r²SCAN relaxed the lowest few and some others. In cell 1 r²SCAN also started from low sites found there for Sn, Au and Mo. In cell 2 r²SCAN also started from low sites found there for Sn and Au. In cell 3 r²SCAN also started from low sites found there for W, Ru and Mg. The guest replaces no atom, so a slow reaction with the film could end lower. A charge has values only if r²SCAN leaves no loose electron, hole or spin in the film in at least half of the cells, though the film's own bonds may take up or give a pair of electrons. A level under 0 or over the gap lies in a band. Two of the film's atoms count as bonded up to 0.33 Å over their covalent radii's sum, unless both are Si, Ge, B or P and they share two or more N, O or C neighbours. A bond is listed as broken or made only if their distance also changes by over 0.5 Å, and a metal's contacts with metals, Si or Ge aren't listed.", "stablest_charge_at_mid-gap": {"r²SCAN": "+3", "r²SCAN+rVV10": "+3", "PBEsol": "+3", "HSE06": "+3", "DD-PBE0": "+3"}, "its_mean_energy_of_solution_eV": {"from_its_crystal": {"r²SCAN": -1.56, "r²SCAN+rVV10": -1.77, "PBEsol": -1.12}, "from_the_free_atom": {"r²SCAN": -3.96, "r²SCAN+rVV10": -4.41, "PBEsol": -3.85, "HSE06": -4.15, "DD-PBE0": -4.1}}, "references'_moments_μB": {"the_free_atom": 1.0}, "mean_charge_levels_over_the_valence_edge_eV": {"r²SCAN": {"+3/+1": 2.37}, "r²SCAN+rVV10": {"+3/+1": 2.35}, "PBEsol": {"+3/+1": 1.97}, "HSE06": {"+3/+1": 3.09}, "DD-PBE0": {"+3/+1": 3.35}}, "methods_agree_on": {"the_stablest_charge": true, "the_sign_from_its_crystal": true, "the_sign_from_the_free_atom": true}, "by_charge": {"+1": {"mean_from_its_crystal_eV": {"r²SCAN": -0.56, "r²SCAN+rVV10": -0.79, "PBEsol": -0.46}, "mean_from_the_free_atom_eV": {"r²SCAN": -2.96, "r²SCAN+rVV10": -3.44, "PBEsol": -3.19, "HSE06": -2.79, "DD-PBE0": -2.78}, "r²SCAN_lowest_sites": {"cell 1": {"from_its_crystal_eV": -0.91, "charge_correction_in_that_eV": 0.08, "film's_bonds_changed": {"broken": {"Ta–O": 4}, "made": {"Ta–O": 5}}, "neighbours_Å": "O 2.42, O 2.59, O 2.63", "guest's_Bader_charge_e": 0.89, "cell's_moment_μB": 0, "highest_filled_level": {"over_the_film's_valence_edge_eV": 1.22, "share_on_the_guest": 0.55}, "atoms_within_3.6_Å_of_the_guest_xyz": "O 0.68 2.27 0.45; O 1.49 0.37 -2.08; O 2.34 -1.19 0.05; O -1.01 2.23 -1.64; O -2.55 0.20 -1.58; O -1.72 -2.36 -1.14; O 1.11 -2.36 -1.94; O 2.24 0.76 2.23; O 1.15 -1.53 2.70; O -0.23 1.26 3.08; O -1.95 2.39 1.32; Ta -1.08 3.33 -0.03"}, "cell 2": {"from_its_crystal_eV": -0.47, "charge_correction_in_that_eV": 0.08, "film's_bonds_changed": "none", "neighbours_Å": "O 2.43, O 2.59, O 2.60", "guest's_Bader_charge_e": 0.94, "cell's_moment_μB": 0, "highest_filled_level": {"over_the_film's_valence_edge_eV": 1.61, "share_on_the_guest": 0.52}, "atoms_within_3.6_Å_of_the_guest_xyz": "O -2.07 1.07 -0.69; O 0.14 2.54 -0.46; O 0.03 -2.39 1.01; O 1.08 -1.06 -2.29; O 2.51 1.13 0.44; O -2.25 -0.91 1.44; O 0.98 0.46 2.92; O -1.54 1.72 2.20; O 3.00 -1.10 -0.55; Ta 1.92 2.93 0.10; Ta -2.00 -2.76 0.98"}, "cell 3": {"from_its_crystal_eV": -0.31, "charge_correction_in_that_eV": 0.07, "film's_bonds_changed": "none", "neighbours_Å": "O 2.22, O 2.23, O 2.65, Ta 3.04", "guest's_Bader_charge_e": 0.91, "cell's_moment_μB": 0, "highest_filled_level": {"over_the_film's_valence_edge_eV": 1.1, "share_on_the_guest": 0.46}, "atoms_within_3.6_Å_of_the_guest_xyz": "O -0.06 -1.42 -1.71; O 0.78 -1.47 1.49; O -2.40 -0.91 -0.63; O 2.49 -0.65 -0.92; O -0.92 2.27 1.76; Ta 0.88 2.54 1.42; O 1.63 1.06 2.38; O -1.90 -1.45 2.11; O 1.42 0.88 -2.78; Ta 1.59 -0.96 -2.71; Ta -1.92 -1.42 -2.38; O 0.45 3.35 -0.36"}}}, "+2": {"mean_from_its_crystal_eV": {"r²SCAN": -0.64, "r²SCAN+rVV10": -0.86, "PBEsol": -0.27}, "mean_from_the_free_atom_eV": {"r²SCAN": -3.04, "r²SCAN+rVV10": -3.5, "PBEsol": -3.0, "HSE06": -3.03, "DD-PBE0": -2.98}, "r²SCAN_lowest_sites": {"cell 1": {"from_its_crystal_eV": -0.89, "charge_correction_in_that_eV": 0.29, "film's_bonds_changed": {"broken": {"Ta–O": 4}, "made": {"Ta–O": 5}}, "neighbours_Å": "O 2.14, O 2.14, O 2.40, O 2.52", "guest's_Bader_charge_e": 1.46, "cell's_moment_μB": 1.0, "guest's_Hirshfeld_moment_μB": 0.59, "highest_filled_level": {"over_the_film's_valence_edge_eV": 1.08, "share_on_the_guest": 0.52}, "lowest_empty_level": {"over_the_film's_valence_edge_eV": 2.39, "share_on_the_guest": 0.52}, "atoms_within_3.6_Å_of_the_guest_xyz": "O 1.25 0.12 -1.73; O 0.47 1.92 0.82; O 1.97 -1.31 0.40; O -1.18 1.86 -1.22; O -2.69 -0.10 -1.18; O 0.88 -2.61 -1.56; O -1.89 -2.59 -0.71; O 2.02 0.50 2.61; Ta -1.34 3.06 0.33; Ta 2.48 -1.54 -1.75; O -2.19 2.10 1.68; O -0.48 0.97 3.43"}, "cell 2": {"from_its_crystal_eV": -0.71, "charge_correction_in_that_eV": 0.26, "film's_bonds_changed": {"broken": {"Ta–O": 3}, "made": {"Ta–O": 1}}, "neighbours_Å": "O 2.17, O 2.28, O 2.43, O 2.43", "guest's_Bader_charge_e": 1.52, "cell's_moment_μB": 1.0, "guest's_Hirshfeld_moment_μB": 0.53, "highest_filled_level": {"over_the_film's_valence_edge_eV": 1.62, "share_on_the_guest": 0.46}, "lowest_empty_level": {"over_the_film's_valence_edge_eV": 2.55, "share_on_the_guest": 0.44}, "atoms_within_3.6_Å_of_the_guest_xyz": "O -1.74 0.89 -0.96; O -1.74 -0.82 1.21; O 0.35 2.32 -0.62; O 0.29 -2.30 0.74; O 2.67 1.01 0.27; O 1.16 0.34 2.62; O 1.22 -1.10 -2.44; O -1.30 1.69 2.03; Ta -1.82 -2.76 0.94; O 3.14 -1.20 -0.72; Ta -1.46 2.94 -1.17; Ta 2.15 2.84 -0.10; O -3.00 -1.50 -1.25"}, "cell 3": {"from_its_crystal_eV": -0.33, "charge_correction_in_that_eV": 0.26, "film's_bonds_changed": "none", "neighbours_Å": "O 2.10, O 2.18, O 2.23, O 2.43", "guest's_Bader_charge_e": 1.46, "cell's_moment_μB": 1.0, "guest's_Hirshfeld_moment_μB": 0.48, "highest_filled_level": {"over_the_film's_valence_edge_eV": 1.52, "share_on_the_guest": 0.43}, "lowest_empty_level": {"over_the_film's_valence_edge_eV": 2.6, "share_on_the_guest": 0.4}, "atoms_within_3.6_Å_of_the_guest_xyz": "O 0.84 -1.21 1.50; O 0.15 -1.30 -1.74; O -2.03 -0.73 -0.55; O -0.67 1.92 1.34; O 2.59 -0.48 -0.90; O -1.81 -1.34 2.17; O 1.81 1.26 2.35; Ta -1.73 -1.28 -2.41; Ta 1.02 2.74 1.43; Ta 1.79 -0.80 -2.73; O 1.62 1.03 -2.81; Ta -3.22 -0.58 1.20; O 0.61 3.48 -0.37; Ta -0.27 -2.51 2.50; O -1.52 0.42 -3.23"}}}, "+3": {"mean_from_its_crystal_eV": {"r²SCAN": -1.56, "r²SCAN+rVV10": -1.77, "PBEsol": -1.12}, "mean_from_the_free_atom_eV": {"r²SCAN": -3.96, "r²SCAN+rVV10": -4.41, "PBEsol": -3.85, "HSE06": -4.15, "DD-PBE0": -4.1}, "r²SCAN_lowest_sites": {"cell 1": {"from_its_crystal_eV": -1.44, "charge_correction_in_that_eV": 0.6, "film's_bonds_changed": "none", "neighbours_Å": "O 2.06, O 2.08, O 2.16, O 2.21, O 2.28, O 2.28", "guest's_Bader_charge_e": 2.02, "cell's_moment_μB": 0, "atoms_within_3.6_Å_of_the_guest_xyz": "O 0.64 1.52 1.22; O -0.96 -1.36 -1.25; O -0.46 -0.61 2.02; O 1.37 -1.72 -0.21; O 1.27 1.41 -1.26; O -1.20 1.79 -0.74; Ta 0.75 -2.13 -2.01; Ta 0.45 3.02 -0.15; Ta 0.68 0.86 3.02; O 1.42 -0.69 -2.88; O -2.58 0.79 2.23; Ta -2.41 -1.12 2.28"}, "cell 2": {"from_its_crystal_eV": -1.54, "charge_correction_in_that_eV": 0.66, "film's_bonds_changed": {"broken": {"Ta–O": 4}, "made": {"Ta–O": 3}}, "neighbours_Å": "O 2.08, O 2.13, O 2.16, O 2.19, O 2.31", "guest's_Bader_charge_e": 2.02, "cell's_moment_μB": 0, "atoms_within_3.6_Å_of_the_guest_xyz": "O -0.03 -1.74 1.13; O -1.96 0.65 -0.52; O 0.02 2.15 -0.17; O 0.84 -0.98 -1.78; O 2.08 0.81 0.63; O -1.36 1.25 2.32; O 2.86 -1.37 -0.15; O 1.08 -0.09 3.05; O -2.44 -1.34 1.73; Ta -1.79 2.79 -0.74; Ta 1.86 2.83 0.45"}, "cell 3": {"from_its_crystal_eV": -1.71, "charge_correction_in_that_eV": 0.65, "film's_bonds_changed": "none", "neighbours_Å": "O 2.03, O 2.04, O 2.13, O 2.17, O 2.34, O 2.35", "guest's_Bader_charge_e": 2.05, "cell's_moment_μB": 0, "atoms_within_3.6_Å_of_the_guest_xyz": "O -0.56 -1.64 -1.05; O -0.30 1.10 1.68; O -1.02 1.04 -1.56; O 2.10 -0.53 0.22; O -1.93 -0.92 0.95; O 1.40 1.74 -0.73; O 1.25 -0.40 -2.55; O 0.06 -1.49 2.58; Ta -1.56 -0.12 2.68; Ta 0.56 1.66 -2.65; Ta 2.87 1.50 0.37; Ta -2.54 -2.24 -0.33; Ta 0.46 -2.23 -2.54; O 2.40 1.20 2.17"}}}}, "charges_with_no_value": {"0": "In r²SCAN an electron lies in the film, away from the guest, in most or all of the cells."}, "doubts": ["Some of these results are doubtful; see the notes after them."], "notes_on_the_results": {"doubts": ["At charge +1 in cell 1, the film ends 0.21 eV lower in r²SCAN once the guest is taken out again, and that gain isn't counted.", "At charge +2 in cell 1, the film ends 0.21 eV lower in r²SCAN once the guest is taken out again, and that gain isn't counted."]}, "run_times": ["the guest's starting places, by geometry alone, 3 runs: 7 to 8 s each on 4 vCPUs (Intel Xeon).", "relaxations with a learned potential, and not DFT, 24 runs (106 atoms): 6 to 25 s each on one shared H100.", "relaxations at each charge, in r²SCAN at the searches' cutoff, in our DFT code, 3 runs (106 atoms): 1,081 to 3,592 s each on 8 vCPUs (AMD EPYC, Intel Xeon).", "relaxations at each charge, in r²SCAN at the searches' cutoff, in our DFT code, 10 runs (106 atoms): 153 to 830 s each on 4 vCPUs (AMD EPYC 9755, Intel Xeon).", "relaxations of the film with the guest taken out, in r²SCAN at the searches' cutoff, in our DFT code, 6 runs (105 atoms): 97 to 247 s each on 4 vCPUs (AMD EPYC, AMD EPYC 9755).", "single points in r²SCAN, with the search for lower states, in our DFT code, 5 runs (105 atoms): 119 to 229 s each on 8 vCPUs (AMD EPYC 9755).", "single points in r²SCAN, then r²SCAN+rVV10, then PBEsol, with the search for lower states, in our DFT code, 12 runs (105 to 106 atoms): 105 to 392 s each on 8 vCPUs (AMD EPYC, AMD EPYC 9755, Intel Xeon).", "single points in HSE06, then DD-PBE0, with the search for lower states, in our DFT code, 3 runs (105 atoms): 15 to 18 s each on one H200.", "single points in HSE06, then DD-PBE0, with the search for lower states, in our DFT code, 9 runs (106 atoms): 19 to 28 s each on one H100.", "the free atom in r²SCAN, in our DFT code (1 atoms): 252 s on 8 vCPUs (AMD EPYC).", "the free atom in r²SCAN+rVV10, in our DFT code (1 atoms): 210 s on 8 vCPUs (AMD EPYC).", "the free atom in PBEsol, in our DFT code (1 atoms): 164 s on 8 vCPUs (AMD EPYC).", "the free atom in HSE06, in our DFT code (1 atoms): 143 s on 8 vCPUs (AMD EPYC).", "the free atom in DD-PBE0, in our DFT code (1 atoms): 913 s on 8 vCPUs (Intel Xeon).", "the guest's own crystal, relaxed in r²SCAN, in our DFT code (1 atoms): 46 s on 8 vCPUs (AMD EPYC).", "the guest's own crystal, relaxed in r²SCAN+rVV10, in our DFT code (1 atoms): 32 s on 8 vCPUs (AMD EPYC).", "the guest's own crystal, relaxed in PBEsol, in our DFT code (1 atoms): 26 s on 8 vCPUs (AMD EPYC)."]}